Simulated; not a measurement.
{"series": "Guests as interstitials at the Σ5 (001) twist boundary of Si (diamond)", "what_changes": "the guest or its charge", "about": "These values are gathered from the members' own records, and the series may have further members that aren't given here. A pair of members is compared in the methods that have both. The methods disagree on it if two put it in opposite orders, each by more than any stated margin, and it's otherwise too close to tell if one is within that margin. Signs are counted likewise. A percentage is null where the mean size is within the margin. Agreement between methods doesn't show that they're right.", "quantities": [{"quantity": "segregation energy, in eV: the guest's lowest form at the boundary less its lowest in the bulk, so negative where it's bound", "methods_and_checks": ["r²SCAN relaxations, from a learned potential's search, with the other methods as single points on those structures, scaled to their own lattices. They're at 0 K, with one guest in a small periodic cell. DD-PBE0 is the dielectric-dependent hybrid, with 8.5% of exact exchange, from r²SCAN's ε∞ of the crystal. A guest is kept to its named sort of site, in the bulk too, though it may prefer another. In our tests on 11 cases in semiconductors, twice the area moved the lowest segregation energy by 0.02 eV on average (5% of the mean size, and at most 0.15 eV). Harder searches on other potentials found a form over 0.05 eV lower, in the bulk or at the boundary, in none of 20 random cases. Too few measurements could be compared to pass or fail our segregation energies in semiconductors. The mean error of r²SCAN was 0.62 eV for 3 enthalpies in polycrystalline Si (52% of their size, with all of ours too weakly bound). The median of three of our higher-energy boundaries stood for a polycrystal."], "members": [{"member": "Cu as an interstitial, at charge 0", "note": "In DD-PBE0, in the perfect crystal and at the boundary, the program questioned a state or an energy (uneven_filling).", "r²SCAN": -0.57, "HSE06": -0.61, "DD-PBE0": -0.56, "PBEsol": -0.49}, {"member": "Cu as an interstitial, at charge +1", "r²SCAN": -0.62, "HSE06": -0.61, "DD-PBE0": -0.63, "PBEsol": -0.61}, {"member": "As as an interstitial, at charge 0", "r²SCAN": -2.08, "HSE06": -2.12, "DD-PBE0": -1.96, "PBEsol": -1.75}], "agreement": {"margin": 0.05, "all methods": {"on_each_member's_sign": {"agree": 3, "disagree": 0}, "on_each_pair's_order": {"agree": 2, "disagree": 0, "too_close_to_tell": 1}}, "HSE06 against r²SCAN": {"on_each_member's_sign": {"agree": 3, "disagree": 0}, "on_each_pair's_order": {"agree": 2, "disagree": 0, "too_close_to_tell": 1}, "mean_difference": -0.0233, "mean_absolute_difference_as_percent_of_the_mean_size": 2.8, "mean_absolute_difference_in_changes_between_members_as_percent_of_their_mean_size": 3.3}, "DD-PBE0 against r²SCAN": {"on_each_member's_sign": {"agree": 3, "disagree": 0}, "on_each_pair's_order": {"agree": 2, "disagree": 0, "too_close_to_tell": 1}, "mean_difference": 0.04, "mean_absolute_difference_as_percent_of_the_mean_size": 4.3, "mean_absolute_difference_in_changes_between_members_as_percent_of_their_mean_size": 8.6}, "PBEsol against r²SCAN": {"on_each_member's_sign": {"agree": 3, "disagree": 0}, "on_each_pair's_order": {"agree": 2, "disagree": 0, "too_close_to_tell": 1}, "mean_difference": 0.14, "mean_absolute_difference_as_percent_of_the_mean_size": 12.8, "mean_absolute_difference_in_changes_between_members_as_percent_of_their_mean_size": 21.2}}}]}